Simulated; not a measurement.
{"formula": "HfZrSi", "space_group": "P-62m", "property": "optical response and colour of a metal", "method": {"name": "r²SCAN", "program": "dft", "known_error": "In our tests on 21 metals, its reflectance near 633 nm missed the measured one by 4 percentage points in the median, but by 19 to 28 in copper, TiN and AuAl₂, and in an earlier test by 38 in VN."}, "notes": ["The spectrum is that of independent particles, without local fields or spin–orbit coupling. The free electrons' damping isn't calculated, but taken as 0.1 eV. The transitions between bands are smeared by 0.1 eV, and their lifetimes, which would smooth peaks and dips, are left out.", "A reflectance is a flat surface's at normal incidence, and the colour is that of its mirror reflection in daylight. They and ε are means over polarisations. The film is free-standing and has that mean ε, and the sunlight is AM1.5G. The sphere is far smaller than the wavelength, and a value for a range is a mean over photon energy. The dip is the lowest clear local minimum from 390 to 750 nm, and its place is only rough.", "The lowest plasmon is taken as the first energy at which ε₁ rises through zero with an ε₂ under 2, or under 5 if that zero is sharp. The strongest peak of energy loss can lie far higher. Over 8 eV ε₁ often grazes zero, so the plasmon can be many eV wide, and another zero could have counted. Its energy hasn't been tested against measurement."], "values": {"unscreened_plasma_energy_of_free_electrons_eV": 2.89, "least_unscreened_plasma_energy_over_polarisations_eV": 1.91, "polarisation_of_plasmon_and_onset": "along c", "lowest_plasmon_eV": 17.6, "interband_onset_eV": null, "reflectance_percent": {"450 nm": 40, "550 nm": 61, "633 nm": 61, "650 nm": 60}, "permittivity_at_633_nm": {"ε1": -1.1, "ε2": 31}, "dip_in_reflectance": {"wavelength_nm": 420, "reflectance_percent": 35}, "interband_ε2": {"0.5 eV": 43, "0.75 eV": 26, "1 eV": 18, "1.25 eV": 21, "1.5 eV": 29, "2 eV": 30, "3 eV": 9.5, "5 eV": 8.2}, "plasmonic_quality_−ε1/ε2_at_633_nm": 0.03, "colour_CIELAB": {"L*": 81, "a*": -5, "b*": 19, "C*": 20}, "sunlight_absorbed_by_an_opaque_piece_percent": 46, "daylight_through_a_10_nm_film_percent": 21, "width_of_hyperbolic_range_eV": 0.0, "absorption_of_a_small_sphere_in_water_um2_per_um3": {"400 to 700 nm": 16, "700 to 1350 nm": 3.6}, "mean_interband_ε2_from_800_to_2500_nm": 25}, "structure": {"cell": {"a": 7.305, "c": 3.761}, "sites": [["Hf", "3f", 0.2542, 0, 0], ["Zr", "3g", 0.5947, 0, 0.5], ["Si", "1b", 0, 0, 0.5], ["Si", "2c", "1/3", "2/3", 0]], "relaxed_in": "r²SCAN", "starting_structure": "a calculated one from the Alexandria database"}, "ground_state": {"method": "r²SCAN", "program": "dft", "energy_above_hull_meV_per_atom": 25, "magnetic_order": "none"}, "notes_on_the_results": {"notes": ["The free electrons' plasma energy is 2.89 eV (1.9 across c and 4.2 along c). The plasmon is given for light polarised along c, where the crystal conducts best. That polarisation's ε₁ first rises through zero at 0.92 eV, but with an ε₂ of 15 that is too damped to count as a plasmon. The lowest zero that is sharp, or has little loss, is the plasmon at 17.60 eV.", "Up to 8 eV, the mean ε₂ of the transitions between bands has local peaks of 35 at 1.8 eV, 15 at 3.4 eV and 9.3 at 7.5 eV. For light polarised along c, the ε₂ of the transitions between bands is already over 1 at 0.3 eV, the lowest energy that is looked at, so no onset is given. A clear window, in which it stays under 1 just above the plasmon, is looked for only where the plasmon lies under 5 eV.", "At 633 nm, by axis, ε is −2.5 + 34i across c and 1.8 + 26i along c. Depending on the polarisation, it reflects 63% across c and 57% along c, a contrast of 6 points.", "Between 0.5 and 5 eV, a small sphere of it in water absorbs with its most prominent peak at 2.65 eV, where its cross-section for each volume is 25 μm² per μm³ and ε is −0.68 + 10i for the polarisation that absorbs most. By 5 eV that cross-section has risen further, to 60. The sphere's plasmon needs ε₁ near −3.5 and a small ε₂.", "From 3.51 eV to 4.76 eV, ε₁ is negative for one polarisation and positive for another, and that is the widest of several such stretches. But to count as hyperbolic it has to be larger in size than ε₂ in both, and no such range is 0.05 eV wide. Within that stretch it comes nearest at 4.31 eV, where ε is −1.9 + 12i across c and 1.9 + 12i along c.", "The remaining notes are on the crystal's structure and ground state.", "Another structure of this formula, one from Alexandria in space group Fmmm, lies 22 meV per atom below the crystal."]}, "run_times": {"this_property": ["r²SCAN single point with independent-particle optics (9 atoms, 432 k-points, 145 bands, k·p interpolation between the k-points): 98 s on 4 vCPUs (Intel Xeon)."]}}